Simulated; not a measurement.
{"material": "amorphous Ge₂₃In₇S₄₀Se₃₀", "family": "selector and phase-change alloys", "design": {"base": "S", "second": "In", "second_percent": 7, "third": "Se", "third_percent": 30, "fourth": "Ge", "fourth_percent": 23}, "nominal_atomic_percent": {"Ge": 23.0, "In": 7.0, "S": 40.0, "Se": 30.0}, "method": "One cell of this glass, which learned potentials quenched from the melt and DFT then relaxed. One cell's values scatter about the glass's. The melts were cooled under a load, which was chosen to bring six trial glasses near their measured densities. So fast a quench leaves more disorder than a real glass has, and the composition may really crystallise or unmix. VASP then calculated the cells in r²SCAN+rVV10 at one k-point, without spin. A cell counts as relaxed if no force is over 0.15 eV/Å. A learned potential proposes how the ions follow a strain or a field, and directions in which it slides are pinned. That can leave one cell's modulus a fifth too high. The moduli are Voigt's averages, an upper bound. Neighbours are counted within 0.4 Å of the sum of their covalent radii but not across four-membered rings, and their means are over the atoms. The mean bond length averages each kind of bond's median. The formation energy is from the elements' crystals and molecules, whose runs had their own cutoff and k-meshes, with no correction. The electrons' responses are plain r²SCAN's. The spectrum is of independent electrons on a finer mesh, with the empty bands raised by HSE06's shift. Tauc's line is fitted where α is 100,000 to 400,000 per cm. The index is at 1550 nm, from that spectrum alone. The index leaves out the defects' absorption, below the Tauc gap or under 0.25 eV in r²SCAN. A nearly gapless cell's index can be a fifth from the others'.", "check_against_measurements": {"summary": "Against measurements on chalcogenide films and glasses, this method's mean error, and its root-mean-square error in a change, were: density 3% low and 4% (32 cases, and 1 with no value); Young's modulus 14% low and 20% (32 cases); index 7% high and 11% (18 cases); dielectric constant κ 4% high and 24% (8 cases, and 2 with no value); Tauc gap 22% low and 29% (27 cases). Over amorphous materials of all sorts, they were 1% high and 2% for 50 bond lengths, and 1% high and 13% for 53 coordination numbers. Between like materials the Tauc gap did no better than predicting no change. There were too few cases to judge dielectric constant κ. No formation energy or thermal conductivity was compared.", "properties": {"density": {"bar": "met", "least_change_taken_as_resolved": "10%"}, "Young's modulus": {"bar": "missed, with an error in a change of 20%, against a bar of 13% and 44% for predicting no change", "least_change_taken_as_resolved": "22%"}, "refractive index": {"bar": "missed, with an error in a change of 11%, against a bar of 3.5% and 22% for predicting no change", "least_change_taken_as_resolved": "13%"}, "mean bond length": {"bar": "missed, with an error in a change of 2.7% among films, against a bar of 2% and 22% for predicting no change", "least_change_taken_as_resolved": "4%"}, "mean coordination number": {"bar": "missed, with an error in a change of 13% (15% among films), against a bar of 10% and 69% for predicting no change", "least_change_taken_as_resolved": "17%"}}, "failed": {"Tauc gap, between like materials": "an error in a change of 29%, against a bar of 9% and 24% for predicting no change"}}, "atoms_in_the_cell": {"Ge": 23, "In": 6, "S": 40, "Se": 30}, "density_g_per_cm3": 3.599, "youngs_modulus_gpa": 15.975, "mean_coordination": 2.667, "mean_bond_length_angstrom": 2.343, "formation_energy_ev_per_atom": -0.241, "bulk_modulus_gpa": 13.859, "shear_modulus_gpa": 6.107, "failures": [], "structure_from_the_learned_potential": {"cubic_cell_side_angstrom": 14.029, "positions_angstrom": {"Ge": [[0.482, 4.741, 7.857], [8.331, 11.673, 1.986], [14.026, 6.009, 1.477], [8.296, 10.405, 6.172], [5.704, 8.668, 11.446], [6.08, 3.678, 11.453], [11.924, 10.756, 11.105], [2.203, 12.755, 0.738], [2.552, 13.271, 4.176], [11.284, 4.522, 13.948], [13.101, 7.598, 12.775], [9.755, 12.198, 8.7], [7.255, 4.471, 6.057], [10.719, 12.489, 4.305], [10.118, 11.362, 13.494], [2.958, 10.216, 5.95], [9.149, 4.196, 3.171], [1.435, 1.738, 6.294], [14.029, 1.965, 9.479], [6.051, 10.139, 4.318], [4.767, 3.006, 5.619], [6.397, 0.924, 9.699], [0.734, 7.433, 5.531]], "In": [[9.879, 1.168, 0.995], [10.998, 5.558, 6.386], [3.294, 11.124, 12.227], [4.754, 11.559, 9.083], [7.58, 5.944, 13.688], [8.069, 6.374, 9.571]], "S": [[4.632, 1.364, 2.423], [7.735, 5.581, 4.164], [9.384, 13.688, 7.053], [6.176, 10.796, 11.016], [5.651, 3.039, 9.39], [7.291, 8.588, 5.351], [6.032, 13.517, 8.104], [6.418, 10.605, 2.148], [2.645, 12.2, 10.11], [12.696, 7.745, 2.093], [11.534, 6.023, 12.301], [6.691, 11.848, 5.566], [2.265, 6.877, 3.896], [9.885, 10.2, 1.361], [1.455, 5.256, 2.98], [5.426, 0.258, 11.595], [12.324, 4.779, 8.639], [1.114, 0.942, 4.253], [12.947, 4.048, 1.285], [1.438, 3.665, 9.523], [12.897, 6.573, 4.842], [8.445, 10.416, 8.374], [1.718, 11.847, 2.746], [2.487, 2.047, 13.436], [0.407, 3.678, 5.916], [8.81, 13.287, 3.44], [12.757, 8.999, 0.445], [5.143, 5.079, 6.439], [2.829, 12.429, 6.208], [8.123, 4.661, 11.532], [11.983, 2.754, 8.83], [8.593, 1.267, 10.023], [9.837, 10.119, 11.651], [8.72, 4.739, 7.695], [0.792, 9.662, 5.695], [4.695, 13.983, 3.845], [3.932, 9.607, 4.018], [3.531, 1.786, 6.996], [14.021, 0.976, 11.451], [1.118, 11.37, 13.48]], "Se": [[5.691, 7.192, 9.56], [7.433, 8.394, 13.072], [4.425, 12.632, 0.075], [4.538, 5.195, 12.424], [8.39, 13.022, 13.974], [13.495, 8.955, 10.884], [1.421, 6.85, 7.765], [6.962, 2.148, 5.772], [4.016, 3.302, 3.388], [12.116, 0.83, 2.278], [10.377, 7.482, 9.642], [12.32, 12.561, 2.592], [9.021, 13.257, 10.721], [11.322, 13.971, 6.054], [10.858, 3.596, 4.636], [7.966, 2.461, 2.17], [3.539, 8.547, 12.275], [1.249, 0.968, 0.843], [12.245, 12.211, 12.993], [6.187, 1.819, 12.971], [10.811, 7.933, 7.398], [9.727, 5.786, 1.34], [1.038, 6.505, 13.449], [10.571, 2.582, 12.906], [12.076, 11.662, 8.914], [2.226, 0.81, 11.589], [5.477, 4.714, 0.501], [10.407, 10.289, 5.045], [4.245, 9.388, 7.685], [0.55, 0.286, 7.93]]}}, "structure_relaxed_by_dft": {"cubic_cell_side_angstrom": 14.049, "positions_angstrom": {"Ge": [[0.419, 4.749, 7.895], [8.366, 11.683, 2.017], [14.034, 6.057, 1.489], [8.288, 10.431, 6.24], [5.744, 8.651, 11.457], [6.046, 3.683, 11.46], [11.966, 10.786, 11.112], [2.243, 12.749, 0.726], [2.554, 13.302, 4.194], [11.313, 4.521, 13.932], [13.104, 7.622, 12.782], [9.774, 12.253, 8.745], [7.282, 4.49, 6.037], [10.757, 12.493, 4.307], [10.186, 11.364, 13.545], [2.945, 10.206, 5.939], [9.144, 4.176, 3.137], [1.437, 1.765, 6.295], [14.033, 1.93, 9.49], [6.069, 10.123, 4.351], [4.789, 3.019, 5.655], [6.427, 0.962, 9.686], [0.68, 7.411, 5.554]], "In": [[9.906, 1.167, 1.001], [10.947, 5.5, 6.367], [3.51, 11.169, 12.248], [4.817, 11.632, 9.023], [7.573, 5.922, 13.75], [8.109, 6.304, 9.611]], "S": [[4.585, 1.423, 2.442], [7.807, 5.626, 4.169], [9.436, 13.728, 7.075], [6.109, 10.843, 11.094], [5.635, 3.068, 9.38], [7.277, 8.588, 5.468], [6.105, 13.581, 8.066], [6.481, 10.535, 2.173], [2.702, 12.237, 10.143], [12.691, 7.777, 2.082], [11.532, 6.049, 12.281], [6.691, 11.866, 5.572], [2.249, 6.775, 3.988], [9.931, 10.209, 1.392], [1.403, 5.225, 3.003], [5.44, 0.262, 11.562], [12.259, 4.72, 8.638], [1.094, 0.941, 4.266], [12.954, 4.08, 1.294], [1.387, 3.661, 9.564], [12.829, 6.615, 4.862], [8.434, 10.461, 8.448], [1.726, 11.882, 2.741], [2.465, 2.075, 13.403], [0.396, 3.709, 5.933], [8.841, 13.316, 3.457], [12.738, 9.021, 0.421], [5.169, 5.102, 6.449], [2.838, 12.422, 6.218], [8.122, 4.613, 11.583], [11.979, 2.683, 8.797], [8.618, 1.311, 10.043], [9.877, 10.144, 11.678], [8.742, 4.677, 7.712], [0.78, 9.656, 5.659], [4.679, 14.036, 3.844], [3.95, 9.592, 4.023], [3.536, 1.795, 7.013], [0.026, 0.817, 11.411], [1.22, 11.371, 13.445]], "Se": [[5.759, 7.251, 9.514], [7.481, 8.383, 13.062], [4.481, 12.729, 0.15], [4.471, 5.213, 12.362], [8.44, 13.024, 14.008], [13.548, 8.996, 10.899], [1.268, 6.899, 7.842], [6.989, 2.16, 5.744], [4.005, 3.356, 3.453], [12.148, 0.851, 2.326], [10.388, 7.571, 9.661], [12.353, 12.588, 2.571], [9.05, 13.332, 10.753], [11.379, 13.957, 6.072], [10.823, 3.511, 4.618], [7.926, 2.489, 2.08], [3.588, 8.549, 12.329], [1.302, 0.987, 0.833], [12.274, 12.28, 12.984], [6.118, 1.827, 12.988], [10.908, 7.904, 7.43], [9.746, 5.783, 1.322], [1.025, 6.527, 13.471], [10.642, 2.554, 12.906], [12.097, 11.691, 8.913], [2.269, 0.8, 11.566], [5.357, 4.791, 0.457], [10.391, 10.297, 5.086], [4.173, 9.416, 7.743], [0.573, 0.285, 7.921]]}}, "run_times": ["melt and quench on a learned NEP in LAMMPS, and an anneal on PET-MAD-S 1.6, 6 runs (99 to 101 atoms): 728 to 849 s each on 4 vCPUs (Intel Xeon).", "r²SCAN+rVV10 relaxation in VASP, 6 runs (99 to 101 atoms): 244 to 12,829 s each on 16 vCPUs (AMD EPYC, Intel Xeon).", "r²SCAN response to a field in VASP, 3 runs (99 to 101 atoms): 1,960 to 2,627 s each on 16 vCPUs (AMD EPYC).", "r²SCAN+rVV10 force constants in VASP, 3 runs (99 to 101 atoms): 409 to 1,166 s each on 16 vCPUs (AMD EPYC, Intel Xeon).", "r²SCAN+rVV10 elastic constants in VASP, 6 runs (99 to 101 atoms): 1,334 to 5,867 s each on 16 vCPUs (AMD EPYC).", "HSE06 levels in VASP, 4 runs (99 to 101 atoms): 189 to 2,837 s each on 16 vCPUs (AMD EPYC).", "r²SCAN optical spectrum in VASP, 4 runs (99 to 101 atoms): 641 to 1,178 s each on 16 vCPUs (AMD EPYC).", "r²SCAN response to a field in VASP, with no result: 154 s on 16 vCPUs (AMD EPYC)."]}